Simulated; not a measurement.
{"formula": "Ti4Cr2Zn3C3", "space_group": "C2/c", "property": "relaxed structure and formation energy", "method": {"name": "r²SCAN", "program": "dft", "known_error": "On magnetic metals in our tests, it missed measured formation enthalpies by 0.08 eV per atom and volumes by 2% on average. Its competing phases and elements may have used any of our builds. Put on one zero, their energies agreed within 0.13 meV per atom in nine of ten, but about one magnetic run in fifty ended in another state."}, "notes": ["A learned potential took the relaxation's first steps, and DFT finished it. No distortion of lower symmetry was looked for, except any that an order of spins or orbitals brings, so the crystal may be unstable against one.", "The hull is built from a list of measured and predicted phases of these elements, in the same method. Most of those were relaxed by a learned potential and then loosely by DFT, which in a few left the potential's cell as it was.", "In our tests the cohesive energies of 22 transition metals missed by 0.4 eV per atom on average, and a compound carries its elements' errors in proportion.", "The states at the Fermi level are averaged over about 0.1 eV.", "A label such as Ti1 counts that element's sites, in the structure's order.", "Our list of phases has no other structure of this formula, so none was compared.", "r²SCAN puts the magnetic metals Cr, Fe and Co too low in energy beside many of their compounds, so one that has been made can seem unstable, most of all where that element is among its competing phases. In our tests, the formation energies of CoSb, Co₂P, Zr₂Co, HfCo₂, FeGe, FeSi and Cr₃Si lay about 0.1 to 0.2 eV per atom above measured ones, but those of Pt's alloys with Cr or Fe (CrPt₃, FePt, FePt₃ and Fe₃Pt) lay about as far below.", "r²SCAN can give a metal moments that are too large, or that the real one lacks, and can choose the wrong order."], "values": {"formation_energy_eV_per_atom": -0.446, "energy_above_hull_meV_per_atom": 156, "cohesive_energy_eV_per_atom": 4.86, "band_gap_eV": 0.0, "states_at_fermi_level_per_eV_per_atom": 0.4, "unenhanced_sommerfeld_coefficient_mJ_per_K2_per_mol_of_atoms": 0.95, "density_g_per_cm3": 5.76, "volume_Å3_per_atom": 12.68, "magnetic_order": "antiferromagnetic", "kind_of_order_is_decided_in_this_method": true, "net_moment_μB_per_formula_unit": 0.0, "dimensions_of_bonding": 3, "is_polar": false, "nearest_neighbours_Å": {"Cr–C": 1.97, "Ti–C": 2.09, "Zn–Zn": 2.58}, "neighbours": {"Ti1 and Ti2": "3 C at 2.09 to 2.11 Å, 3 Zn at 2.78 to 2.79 Å, 4 Cr at 2.79 to 3.03 Å and 5 Ti at 2.94 to 3.02 Å", "Cr": "3 C (1 at 1.97 and 2 at 1.99 Å), 1 Cr at 2.64 Å, 3 Zn (2 at 2.73 and 1 at 2.75 Å) and 8 Ti (2 at 2.79, 4 at 2.98 and 2 at 3.03 Å)", "Zn1 and Zn2": "6 Zn (2 at 2.58 to 2.59 and 4 at 3.21 to 3.22 Å), 2 Cr at 2.73 to 2.75 Å and 4 Ti at 2.78 to 2.79 Å", "C1": "2 Cr at 1.97 Å and 4 Ti at 2.11 Å [CCr₂Ti₄ octahedron, angles 86 to 94°]", "C2": "2 Cr at 1.99 Å and 4 Ti (2 at 2.09 and 2 at 2.11 Å) [CCr₂Ti₄ octahedron, angles 83 to 95°]"}, "lowest_mixture_of_other_formulas": [{"formula": "Ti6C5", "space_group": "C2/m", "share_of_atoms": 0.509, "formation_energy_eV_per_atom": -0.984, "structure_is_from": "Alexandria"}, {"formula": "CrZn2", "space_group": "P6_3/mmc", "share_of_atoms": 0.292, "formation_energy_eV_per_atom": -0.114, "structure_is_by_analogy": true}, {"formula": "Ti3Zn3C", "space_group": "Fd-3m", "share_of_atoms": 0.13, "formation_energy_eV_per_atom": -0.521, "structure_is_from": "the Materials Project"}, {"formula": "Cr", "share_of_atoms": 0.069}], "energy_above_that_mixture_meV_per_atom": 156}, "structure": {"cell": {"a": 8.967, "b": 5.179, "c": 13.448, "beta": 102.95}, "sites": [["Ti", "8f", 0.1142, 0.0794, 0.0913], ["Ti", "8f", 0.2171, 0.085, 0.4087], ["Cr", "8f", 0.06, 0.4148, 0.9251], ["Zn", "4e", 0, 0.8706, 0.25], ["Zn", "8f", 0.1437, 0.4392, 0.2485], ["C", "4c", 0.25, 0.25, 0], ["C", "8f", 0.0831, 0.2505, 0.5]], "relaxed_in": "r²SCAN", "before_relaxation": {"source": "a calculated one from the Open Quantum Materials Database", "space_group": "C2/c", "cell": {"a": 8.979, "b": 5.195, "c": 13.429, "beta": 103}, "sites": [["Ti", "8f", 0.1144, 0.0769, 0.0917], ["Ti", "8f", 0.2158, 0.0863, 0.4082], ["Cr", "8f", 0.0631, 0.4135, 0.9284], ["Zn", "4e", 0, 0.867, 0.25], ["Zn", "8f", 0.1433, 0.4386, 0.2485], ["C", "4c", 0.25, 0.25, 0], ["C", "8f", 0.0814, 0.2556, 0.5001]]}}, "notes_on_the_results": {"notes": ["Through its 3 C, each Ti shares edges with 2 Ti and 1 Cr, and corners with 5 Ti (Ti–C–Ti 90 to 180°) and 4 Cr. Through its 3 C, Cr shares edges with 2 Ti and 1 Cr, and corners with 8 Ti and 1 Cr (Cr–C–Cr 180°). That count leaves out Zn.", "The formation energy is relative to ω-Ti (lower in r²SCAN than its usual form), antiferromagnetic bcc Cr, hcp Zn and graphite."]}, "run_times": {"relaxation_and_ground_state": ["The learned potential PET-OMat, first guess at the structure, which DFT may not use (24 atoms): 16 s on 4 vCPUs (AMD EPYC).", "r²SCAN single point, 25 runs: from 13 s (24 atoms, 36 k-points, spin-polarised) to 3.8 min (24 atoms, 120 k-points, spin-polarised, light settings) on 16 vCPUs, summing to 28 min.", "r²SCAN relaxation, 6 runs (spin-polarised): from 52 s (24 atoms, 147 k-points, 5 steps) to 2.9 min (24 atoms, 147 k-points, 6 steps) on 16 vCPUs (Intel Xeon), summing to 10 min.", "r²SCAN single point with band energies (24 atoms, 297 k-points, bands at 203 k-points, spin-polarised): 6.1 min on 16 vCPUs (Intel Xeon).", "Together these used 12 vCPU-hours."]}}